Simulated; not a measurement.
{"formula": "Pb5S2I6", "space_group": "C2/m", "property": "relaxed structure and ground state", "method": {"name": "revPBE", "program": "dft", "in_general": "The crystal is relaxed with density functional theory in a plane-wave PAW code, using revPBE, a GGA functional, with spin. DFT starts from a learned potential's guess (PET-MAD or PET-OMat) where that lies near the starting structure, and from the starting structure too where the guess goes far. A few collinear magnetic orders are tried wherever a moment survives, and the relaxation keeps the starting symmetry unless such an order lowers it. All this is at 0 K, for perfectly ordered crystals, without zero-point energy, spin–orbit coupling, a Hubbard U or long-range dispersion forces.", "caveats": ["Spin–orbit coupling, which is left out, may narrow this gap. In our tests on 186 insulators with lead, pooled over methods from PBE and r²SCAN to hybrids and G₀W₀, it took 0.3 eV off the gap in the median, and up to 1.4."]}, "values": {"volume_Å3_per_atom": 44.72, "density_g_per_cm3": 5.32, "formation_energy_eV_per_atom": -0.605, "band_gap_eV": 1.95, "least_direct_gap_eV": 2.17, "magnetic_order": "none"}, "structure": {"cell": {"a": 16.361, "b": 4.61, "c": 15.666, "beta": 100.29}, "sites": [["Pb", "2a", 0, 0, 0], ["Pb", "4i", 0.1425, 0, 0.4728], ["Pb", "4i", 0.2205, 0, 0.7456], ["S", "4i", 0.2847, 0, 0.5945], ["I", "4i", 0.1437, 0, 0.1896], ["I", "4i", 0.3962, 0, 0.0814], ["I", "4i", 0.4107, 0, 0.3703]], "relaxed_in": "revPBE", "starting_structure": "a measured one from the Crystallography Open Database", "before_relaxation": {"space_group": "C2/m", "cell": {"a": 14.338, "b": 4.437, "c": 14.552, "beta": 98.04}, "sites": [["Pb", "2a", 0, 0, 0], ["Pb", "4i", 0.1266, 0, 0.4633], ["Pb", "4i", 0.2164, 0, 0.7606], ["S", "4i", 0.2803, 0, 0.5943], ["I", "4i", 0.1185, 0, 0.2043], ["I", "4i", 0.3637, 0, 0.064], ["I", "4i", 0.4266, 0, 0.3565]]}}, "measured": ["Measured at an unlisted temperature: a = 14.338 Å, b = 4.437 Å, c = 14.552 Å and β = 98.04° (Zeitschrift für Naturforschung B 25, 223, 1970; COD 7222854). The relaxed volume is 26.8% larger. In the measured cell, the relaxed fractional coordinates put the farthest atom 0.50 Å from its measured place. One Pb atom's 6 nearest I in the measured crystal lie at a mean of 3.19 Å, and in the relaxed one the same atoms lie at a mean of 3.32 Å. One Pb atom's 3 nearest S in the measured crystal lie at a mean of 2.75 Å, and in the relaxed one the same atoms lie at a mean of 2.83 Å. Either the calculation or the measurement may be at fault, since published coordinates are often much less sure than the cell."], "notes_on_the_results": {"notes": ["Relaxed Pb₅S₂I₆: space group C2/m, 13 atoms in the primitive cell, 44.72 Å³ per atom, 5.32 g/cm³", "Neighbours: Pb1 has 6 I (4 at 3.26 and 2 at 3.44 Å) [PbI₆ octahedron]. Pb2 has 3 S (1 at 2.73 and 2 at 2.88 Å) and 2 I at 3.59 Å. Pb3 has 1 S at 2.76 Å and 4 I (2 at 3.24 and 2 at 3.44 Å). S has 4 Pb (1 at 2.73, 1 at 2.76 and 2 at 2.88 Å). I1 has 3 Pb (2 at 3.24 and 1 at 3.44 Å). I2 has 2 Pb at 3.26 Å (90° apart). I3 has 4 Pb (2 at 3.44 and 2 at 3.59 Å).", "The strongest bonds, judged by their lengths, form layers, and the shortest contact between those is Pb–I at 4.26 Å.", "DFT ends in this structure from a learned potential's guess, which lay near the starting structure.", "Formation energy: −0.605 eV per atom, from fcc Pb (space group Fm-3m), orthorhombic S₈ (space group Fddd) and solid I₂ (space group Cmce).", "Magnetism: no moments survive from a start with parallel spins.", "Band gap (revPBE): 1.95 eV, indirect, from a point near k = (0, 0.19, 0) to the zone-boundary point k = (1, 0, 0). The least direct gap is 2.17 eV, at the zone-boundary point k = (1, 0, 0). Spin–orbit coupling, which is left out, may narrow this gap. In our tests on 186 insulators with lead, pooled over methods from PBE and r²SCAN to hybrids and G₀W₀, it took 0.3 eV off the gap in the median, and up to 1.4. Here k is in the reciprocal axes of the conventional cell."]}, "run_times": {"this_calculation": ["revPBE single point (13 atoms, 25 k-points, spin-polarised): 28 s on 4 vCPUs (Intel Xeon).", "revPBE relaxation, 2 runs (13 atoms, 25 k-points): 14 s (2 steps) and 41 s (9 steps) on 4 vCPUs (Intel Xeon).", "revPBE relaxation (13 atoms, 80 k-points, 2 steps): 10 s on 16 vCPUs (Intel Xeon).", "revPBE single point with band energies, 2 runs (13 atoms, 25 k-points): 18 s (bands at 19 k-points) and 28 s (bands at 35 k-points) on 4 vCPUs (Intel Xeon).", "Together these used 11 vCPU-minutes."]}}